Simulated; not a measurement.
{"formula": "ScCo8", "space_group": "I4/mmm", "property": "magnetic ground state among collinear orders", "method": {"name": "r²SCAN", "program": "dft", "known_error": "On metals of V to Ni other than oxides and halides in our tests, it told rightly whether a magnet has a net moment or is an antiferromagnet in 82 of 96, made strong magnets' net moments 14% too large on average, and gave moments to 13 of 22 that have no magnetic order. Its competing phases and elements may have used any of our builds. Put on one zero, their energies agreed within 0.13 meV per atom in nine of ten, but about one magnetic run in fifty ended in another state."}, "notes": ["The moments are spins alone, and a site's is that within a sphere whose radius is about 0.4 of its atom's shortest bond.", "A label such as Co1 counts that element's sites, in the structure's order.", "Moments that are too large can reverse the polarisation's sign, as they do in iron.", "r²SCAN puts the magnetic metals Cr, Fe and Co too low in energy beside many of their compounds, so one that has been made can seem unstable, most of all where that element is among its competing phases.", "In our tests r²SCAN made most magnetic metals' net moments too large, a few by over half. A weak moment can be several times too large, and even a large one may not be real."], "caution": "Some of these results are doubtful; see the notes after them.", "structure": {"cell": {"a": 7.657, "c": 3.606}, "sites": [["Sc", "2a", 0, 0, 0], ["Co", "8h", 0.3206, 0.3206, 0], ["Co", "8i", 0.3453, 0, 0]], "relaxed_in": "r²SCAN", "starting_structure": "a calculated one from the Alexandria database"}, "values": {"magnetic_order": "ferromagnetic", "kind_of_order_is_decided_in_this_method": true, "net_moment_μB_per_formula_unit": 13.1, "magnetisation_T": 1.44, "site_moments_μB": {"Sc": -0.34, "Co1": 1.87, "Co2": 1.81}, "spin_polarisation_at_fermi_level_percent": -53, "list_of_orders": [{"order": "parallel spins", "energy_meV_per_magnetic_atom": 0}, {"order": "spins opposed in half of the Co1–Co1 pairs at 2.36 Å, half of the Co2–Co2 pairs at 2.46 Å, none of the Co1–Co2 pairs at 2.46 Å and none of the Co1–Co1 pairs at 2.75 Å", "energy_meV_per_magnetic_atom": 218}, {"order": "spins opposed in none of the Co1–Co1 pairs at 2.36 Å, all of the Co2–Co2 pairs at 2.46 Å, half of the Co1–Co2 pairs at 2.46 Å and none of the Co1–Co1 pairs at 2.75 Å", "energy_meV_per_magnetic_atom": 218}, {"order": "spins opposed in all of the Co1–Co1 pairs at 2.36 Å, none of the Co2–Co2 pairs at 2.46 Å, half of the Co1–Co2 pairs at 2.46 Å and all of the Co1–Co1 pairs at 2.75 Å", "energy_meV_per_magnetic_atom": 272}]}, "ground_state": {"method": "r²SCAN", "program": "dft", "energy_above_hull_meV_per_atom": 86}, "notes_on_the_results": {"notes": ["By their coarse meshes of k-points, the list's energies can be several meV off.", "The polarisation is averaged over about 0.1 eV, and is negative since it favours the minority spin.", "The opposed moments on Sc are too small to count in the order's name, and over 0.5 μB they would make it ferrimagnetic.", "This is the lowest state found from 12 collinear starts. The list's distances and energies, per Co, are from rougher runs with fewer k-points, on the structure relaxed from parallel spins. With the two compared states relaxed and with the full k-points, the best other state (spins opposed in none of the Co1–Co1 pairs at 2.36 Å, all of Co2–Co2 at 2.46 Å, half of Co1–Co2 at 2.46 Å and all of Co1–Co1 at 2.75 Å) lies 193 meV per Co higher. The list leaves out further states, from +231 up."]}}